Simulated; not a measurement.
{"formula": "MgAlVO4", "space_group": "Imma", "property": "band gap and magnetic moments under pressure", "method": {"name": "r²SCAN+U (U = 1 eV on V), from cells of slightly less and more volume with the shape and atoms relaxed, at 0 K", "program": "dft", "known_error": "In our tests of r²SCAN on nine mostly stiff crystals without moments, the gap's dE/d ln V was on average 1.0 eV from the measured one and its dE/dP 7 meV per GPa, though a soft crystal's error per GPa can be many times that, and those tests say nothing of a magnet's slopes."}, "notes": ["The remaining notes are on the crystal's structure and ground state.", "In our tests on oxides, the gap in r²SCAN with a U missed measured ones by 0.5 eV on average, and was about as often too wide as too narrow.", "r²SCAN+U can choose the wrong magnetic order, or give one to a crystal that really has none."], "caution": "Some of these results are doubtful; see the notes after them.", "structure": {"cell": {"a": 5.832, "b": 5.8, "c": 8.196}, "sites": [["Mg", "4c", 0.25, 0.25, 0.25], ["Al", "4e", 0, 0.25, 0.6307], ["V", "4a", 0, 0, 0], ["O", "8h", 0, 0.0009, 0.2417], ["O", "8i", 0.2488, 0.25, 0.9982]], "relaxed_in": "r²SCAN+U (U = 1 eV on V)", "starting_structure": "a calculated one from the Alexandria database"}, "values": {"gap_slope_with_pressure_meV_per_GPa": -5.7, "gap_slope_with_log_volume_eV": 1.14, "least_direct_gap_slope_with_log_volume_eV": 0.86, "log_moment_slope_with_log_volume": 0.26, "hydrostatic_bulk_modulus_GPa": 201}, "ground_state": {"method": "r²SCAN+U", "program": "dft", "energy_above_hull_meV_per_atom": 27, "band_gap_eV": 1.43, "magnetic_order": "antiferromagnetic"}, "notes_on_the_results": {"notes": ["With 2% less and more volume (steps of 0.02 in ln V), and the shape and atoms relaxed, in the same magnetic order, the pressure changes by +4.18 and −3.85 GPa, which is a bulk modulus of 201 GPa. Each 1% of volume changes a by 0.32%, b by 0.39% and c by 0.30%.", "The r²SCAN+U gap changes by −23 meV when squeezed and by +22 meV when stretched, so dE/d ln V is 1.14 eV and dE/dP is −5.7 meV per GPa.", "The least direct gap changes by −18 meV when squeezed and by +17 meV when stretched, so its dE/d ln V is 0.86 eV and its dE/dP is −4.3 meV per GPa.", "The integral of the spin density's size, which is 0.29 μB per atom, changes by −0.52% when squeezed and by +0.51% when stretched, so d ln m/d ln V is 0.26.", "Its elastic constants didn't settle whether the structure is mechanically stable, and these results are for it with its symmetry kept.", "A slope of under 1 eV in the volume is within the method's error, so even its sign is unsure."]}, "run_times": {"this_property": ["r²SCAN+U relaxation in a fixed cell, 7 runs (28 atoms, 160 k-points, spin-polarised): from 25 s (2 steps) to 6.2 min (5 steps) on 16 vCPUs (AMD EPYC), summing to 15 min.", "r²SCAN+U single point with band energies, 3 runs (28 atoms, 160 k-points, bands at 40 k-points, spin-polarised): 22 to 97 s each on 16 vCPUs (AMD EPYC), summing to 2.5 min.", "Together these used 4.6 vCPU-hours."]}}